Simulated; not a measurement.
{"formula": "LaGaO3", "space_group": "Pnma", "property": "Seebeck coefficient against doping and temperature", "of": {"carriers": "holes"}, "method": {"name": "Boltzmann equation at a constant relaxation time, on HSE06's bands with spin–orbit coupling, as our own script fitted them to its levels and r²SCAN's", "program": "The DFT code and BoltzTraP2 26.3.1"}, "notes": ["BoltzTraP2 interpolated the bands from 375 k-points that symmetry leaves distinct, and misses further points near the edges by about 3 meV.", "Each mass is that of one parabolic band with as many holes and the same conductivity or Seebeck coefficient.", "The values without an axis are for grains of all orientations side by side.", "While one sign of carrier conducts, the coefficient depends on how the relaxation time changes with energy, and not on its length. The second set of values has scattering in proportion to the density of states, which in doped crystals missed measurements by more, nearly always falling short, and sometimes had the wrong sign.", "Doping only moves the Fermi level in the static crystal's bands, which is crude at 10²¹ per cm³. Phonon drag and polarons are left out, and whether the crystal can be so doped or so heated isn't calculated.", "The remaining notes are on the crystal's structure and ground state.", "The gap in r²SCAN is typically 20 to 30% too narrow, by our tests."], "caution": "Some of these results are doubtful; see the notes after them.", "values": {"net_doping_per_cm3": [1e+18, 1e+19, 1e+20, 1e+21], "seebeck_coefficient_microvolt_per_K": {"300 K": [777, 578, 382, 192], "600 K": [843, 645, 446, 249], "900 K": [878, 680, 482, 284]}, "seebeck_coefficient_with_scattering_by_density_of_states_microvolt_per_K": {"300 K": [672, 474, 284, 133], "600 K": [794, 596, 398, 210], "900 K": [846, 648, 450, 255]}, "seebeck_coefficient_by_axis_microvolt_per_K": {"a": {"300 K": [792, 594, 396, 201], "600 K": [850, 651, 453, 254], "900 K": [882, 684, 486, 287]}, "b": {"300 K": [771, 573, 376, 188], "600 K": [843, 645, 446, 250], "900 K": [881, 682, 484, 286]}, "c": {"300 K": [764, 566, 370, 183], "600 K": [834, 636, 437, 240], "900 K": [870, 672, 473, 275]}}, "conductivity_over_relaxation_time_1e18_per_ohm_m_s": {"300 K": [0.014, 0.14, 1.4, 14], "600 K": [0.011, 0.11, 1.1, 11], "900 K": [0.0089, 0.089, 0.89, 8.6]}, "conductivity_over_relaxation_time_by_axis_1e18_per_ohm_m_s": {"a": {"300 K": [0.016, 0.16, 1.6, 16], "600 K": [0.014, 0.14, 1.4, 13], "900 K": [0.011, 0.11, 1.1, 11]}, "b": {"300 K": [0.013, 0.13, 1.3, 12], "600 K": [0.0097, 0.097, 0.97, 9.3], "900 K": [0.0079, 0.079, 0.79, 7.6]}, "c": {"300 K": [0.013, 0.13, 1.3, 12], "600 K": [0.0097, 0.097, 0.97, 9.2], "900 K": [0.0075, 0.075, 0.75, 7.2]}}, "fermi_level_below_the_valence_band_top_eV": {"300 K": [-0.16, -0.1, -0.04, 0.03], "600 K": [-0.38, -0.26, -0.14, -0.02], "900 K": [-0.63, -0.45, -0.27, -0.09]}, "conductivity_mass_in_electron_masses": {"300 K": [2.0, 2.0, 2.0, 2.1], "600 K": [2.6, 2.6, 2.6, 2.7], "900 K": [3.2, 3.2, 3.2, 3.3]}, "seebeck_mass_in_electron_masses": {"300 K": [9.0, 9.0, 9.0, 8.9], "600 K": [7.5, 7.5, 7.5, 7.3], "900 K": [6.6, 6.6, 6.6, 6.4]}, "highest_power_factor_over_relaxation_time_1e10_W_per_m_K2_s": {"300 K": 50, "600 K": 66, "900 K": 69}, "doping_at_that_power_factor_per_cm3": {"300 K": 1e+21, "600 K": 1e+21, "900 K": 1e+21}, "seebeck_coefficient_at_that_power_factor_microvolt_per_K": {"300 K": 192, "600 K": 249, "900 K": 284}, "gap_of_these_bands_eV": 5.42}, "structure": {"cell": {"a": 5.501, "b": 7.782, "c": 5.523}, "sites": [["La", "4c", 0.0203, 0.25, 0.4947], ["Ga", "4a", 0, 0, 0], ["O", "4c", -0.0086, 0.25, 0.9307], ["O", "8d", 0.2262, 0.5371, 0.7267]], "relaxed_in": "r²SCAN", "starting_structure": "a measured one from the Crystallography Open Database"}, "ground_state": {"method": "r²SCAN", "program": "dft", "energy_above_hull_meV_per_atom": 0, "magnetic_order": "none"}, "notes_on_the_results": {"notes": ["The bands are r²SCAN's, corrected by a fit to HSE06's own levels at 50 k-points. Near the edges the fit misses a point that is left out of it by about 10 meV, on average.", "The bands have a gap of 5.42 eV, against a gap of 4.39 eV in r²SCAN with spin–orbit coupling. HSE06 places f bands only roughly, so these results would be unreliable if the narrow f bands of La lay near a band edge, which this calculation doesn't tell.", "Within 0.3 eV of their top, the valence bands have maxima at the zone-boundary point k = (0.5, 0, 0.5) (one valley, shared by 2 bands), at the zone-boundary point k = (0, 0, 0.5) (one valley, shared by 2 bands, 0.03 eV lower), at a point near k = (0, 0.19, 0) (2 valleys, 0.07 eV lower), at Γ (one valley, 0.10 eV lower) and further off at other points. Here k is in the reciprocal axes of the conventional cell. Valleys with a barrier of under 15 meV between them count as one.", "The highest power factor is sought among the dopings of 10¹⁷ to 10²¹ per cm³ that give the coefficient the carriers' own sign, and leave the Fermi level within 0.5 eV of the gap. At 300, 600 and 900 K it is still rising at one of those limits."], "on_the_method": {"known_error": "In our only tests with gaps over 1 eV in r²SCAN, on three oxides and TiCoSb, whose gaps reach 2.2 eV, it fell short of all 14 measured coefficients, typically by a third."}}, "run_times": {"this_property": ["r²SCAN+SOC single point with band energies, 9 runs (20 atoms, 36 k-points): from 15 s (bands at 14 k-points) to 40 s (bands at 78 k-points) on 16 vCPUs (AMD EPYC), summing to 4.7 min.", "Gaussian-process model of a hybrid's correction to the bands, 4 runs: 2 to 5 s each on 4 vCPUs, summing to 14 s.", "HSE06+SOC single point with band energies, 6 runs (20 atoms, 3×3×3 k-mesh, light settings): from 83 s (bands at 6 k-points) to 1.7 min (bands at 9 k-points) on 32 vCPUs (AMD EPYC), summing to 9.2 min.", "BoltzTraP2, band interpolation and Boltzmann transport (20 atoms, 18 bands, 375 irreducible k-points): 5 s on 4 vCPUs (AMD EPYC).", "BoltzTraP2, band interpolation and search for valleys (20 atoms, 18 bands, 375 irreducible k-points): 3 s on 4 vCPUs (AMD EPYC).", "Together these used 6.2 vCPU-hours."]}}